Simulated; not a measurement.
{"formula": "Ba2RhAg", "space_group": "Amm2", "property": "relaxed structure and formation energy", "method": {"name": "r²SCAN", "program": "dft", "known_error": "On alloys and other crystals with few anions or none in our tests, it missed measured formation enthalpies by 0.05 eV per atom and volumes by 1.5% on average. Its competing phases and elements may have used any of our builds. Put on one zero, their energies agreed within 0.13 meV per atom in nine of ten, but about one magnetic run in fifty ended in another state."}, "notes": ["A learned potential took the relaxation's first steps, and DFT finished it. No distortion of lower symmetry was looked for, except any that an order of spins or orbitals brings, so the crystal may be unstable against one.", "The hull is built from a list of measured and predicted phases of these elements, in the same method. Most of those were relaxed by a learned potential and then loosely by DFT, which in a few left the potential's cell as it was.", "In our tests the cohesive energies of 22 transition metals missed by 0.4 eV per atom on average, and a compound carries its elements' errors in proportion.", "The states at the Fermi level are averaged over about 0.1 eV.", "A label such as Ba1 counts that element's sites, in the structure's order.", "The formation energy is relative to bcc Ba, fcc Rh and fcc Ag."], "values": {"formation_energy_eV_per_atom": -0.202, "energy_above_hull_meV_per_atom": 47, "cohesive_energy_eV_per_atom": 3.3, "band_gap_eV": 0.0, "states_at_fermi_level_per_eV_per_atom": 0.18, "unenhanced_sommerfeld_coefficient_mJ_per_K2_per_mol_of_atoms": 0.42, "density_g_per_cm3": 6.36, "volume_Å3_per_atom": 31.69, "magnetic_order": "none", "dimensions_of_bonding": 3, "is_polar": true, "nearest_neighbours_Å": {"Rh–Ag": 2.76, "Ba–Rh": 3.27, "Ba–Ag": 3.28}, "neighbours": {"Ba1": "3 Rh (2 at 3.27 and 1 at 3.53 Å), 4 Ag at 3.41 Å and 6 Ba (2 at 4.03 and 4 at 4.20 Å)", "Ba2": "3 Ag (2 at 3.28 and 1 at 3.53 Å), 4 Rh at 3.41 Å and 6 Ba (2 at 4.03 and 4 at 4.20 Å)", "Rh": "2 Ag at 2.76 Å (118° apart) and 7 Ba (2 at 3.27, 4 at 3.41 and 1 at 3.53 Å)", "Ag": "2 Rh at 2.76 Å (118° apart) and 7 Ba (2 at 3.28, 4 at 3.41 and 1 at 3.53 Å)"}, "lowest_mixture_of_other_formulas": [{"formula": "BaAg2", "space_group": "P6/mmm", "share_of_atoms": 0.375, "formation_energy_eV_per_atom": -0.291, "structure_is_from": "the Materials Project"}, {"formula": "BaRh", "space_group": "R-3m", "share_of_atoms": 0.375, "formation_energy_eV_per_atom": -0.223, "structure_is_from": "Alexandria"}, {"formula": "Ba3Rh", "space_group": "C2/m", "share_of_atoms": 0.25, "formation_energy_eV_per_atom": -0.224, "structure_is_by_analogy": true}], "energy_above_that_mixture_meV_per_atom": 47}, "structure": {"cell": {"a": 4.723, "b": 4.569, "c": 11.746}, "sites": [["Ba", "2a", 0, 0, 0], ["Ba", "2b", 0.5, 0, 0.2779], ["Rh", "2a", 0, 0, 0.6995], ["Ag", "2b", 0.5, 0, 0.5781]], "relaxed_in": "r²SCAN", "before_relaxation": {"source": "a calculated one from the Alexandria database", "space_group": "Amm2", "cell": {"a": 4.742, "b": 4.613, "c": 11.882}, "sites": [["Ba", "2a", 0, 0, 0], ["Ba", "2b", 0.5, 0, 0.2796], ["Rh", "2a", 0, 0, 0.7039], ["Ag", "2b", 0.5, 0, 0.5785]]}}, "notes_on_the_results": {"notes": ["The BaAg₂ in the mixture lies 7 meV per atom below a measured form, which is in space group Imma (COD 2009180).", "Another structure of this formula, one built by analogy with a form of Mg₂RhAg, in space group Fm-3m, lies 74 meV per atom above the crystal.", "No lower state came from starting with parallel or opposed spins.", "It has no gap, as the valence and conduction bands overlap, by at least 0.22 eV."]}, "run_times": {"relaxation_and_ground_state": ["The learned potential PET-MAD, first guess at the structure, which DFT may not use (4 atoms): 9 s on 4 vCPUs (AMD EPYC).", "r²SCAN single point, 9 runs: from 9 s (4 atoms, 288 k-points, light settings) to 37 s (4 atoms, 270 k-points, spin-polarised, light settings) on 4 vCPUs, summing to 3.4 min.", "r²SCAN single point, 2 runs (8 atoms, 144 k-points, spin-polarised, light settings): 8 to 25 s each on 16 vCPUs.", "r²SCAN relaxation (4 atoms, 320 k-points, 6 steps): 21 s on 4 vCPUs (AMD EPYC).", "r²SCAN relaxation (4 atoms, 1,600 k-points, 6 steps): 16 s on 16 vCPUs (AMD EPYC).", "r²SCAN single point with band energies, 3 runs (4 atoms, 420 k-points): from 25 s (bands at 35 k-points) to 39 s (bands at 28 k-points) on 4 vCPUs (Intel Xeon), summing to 93 s.", "r²SCAN single point with band energies (4 atoms, 420 k-points, bands at 1,005 k-points): 22 s on 16 vCPUs (Intel Xeon).", "Together these used 41 vCPU-minutes."]}}